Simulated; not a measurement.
{"formula": "BaNiZnGa2", "space_group": "P4/mmm", "property": "Bader charges", "method": {"name": "r²SCAN, with Bader's analysis of the density", "program": "our DFT code", "known_error": "In our tests on over 100 crystals, our DFT code's and VASP's mean charges of an element differed by 0.01 e in the median, and by about 0.3 e at most, in perchlorates, where our DFT code's match a calculation with all the electrons."}, "notes": ["A Bader charge is not an oxidation state: in a salt it's usually smaller, and in an alloy it also counts how the atoms share the space.", "Our own script averages the atoms' charges, and gives any maximum of the density on a bond between two like atoms of a non-metal or metalloid to those atoms.", "Electrons between the atoms, as in an electride, count as an atom's unless the density has a maximum there."], "structure": {"cell": {"a": 4.669, "c": 4.792}, "sites": [["Ba", "1a", 0, 0, 0], ["Ni", "1d", 0.5, 0.5, 0.5], ["Zn", "1c", 0.5, 0.5, 0], ["Ga", "2e", 0, 0.5, 0.5]], "relaxed_in": "r²SCAN", "starting_structure": "a calculated one from the Alexandria database"}, "values": {"mean_charges_e": {"Ba": 1.02, "Ni": -0.62, "Zn": -0.08, "Ga": -0.16}, "mean_basin_volumes_Å3": {"Ba": 26.4, "Ni": 15.5, "Zn": 19.5, "Ga": 21.5}}, "ground_state": {"method": "r²SCAN", "program": "our DFT code", "energy_above_hull_meV_per_atom": 125, "magnetic_order": "none"}, "run_times": {"this_property": ["Our DFT code, r²SCAN single point with Bader charges (5 atoms, 864 k-points): 28 s on 4 vCPUs (Intel Xeon)."]}}